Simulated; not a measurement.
{"formula": "C18H17BrO4", "space_group": "P-1", "property": "band gap", "method": {"name": "HSE06, without phonons or spin–orbit coupling, but for the values that name the coupling", "program": "dft", "known_error": ""}, "notes": ["HSE06's band edges were sought on its k-mesh, at points where the ground state's bands lie at or near their edges, and where its own levels pointed to a narrower gap. So a place that symmetry doesn't fix is usually taken from those bands, and is only rough.", "Coordinates of k are in the reciprocal axes of the conventional cell."], "structure": {"cell": {"a": 6.269, "b": 9.141, "c": 14.016, "alpha": 104.48, "beta": 94.92, "gamma": 99.01}, "sites": [["C", "2i", 0.0054, 0.08, 0.2515], ["C", "2i", 0.0839, 0.5275, 0.3197], ["C", "2i", 0.0939, 0.943, 0.2543], ["C", "2i", 0.1503, 0.6055, 0.9328], ["C", "2i", 0.1582, 0.8771, 0.6804], ["C", "2i", 0.163, 0.9185, 0.5911], ["C", "2i", 0.2638, 0.911, 0.2035], ["C", "2i", 0.2572, 0.1033, 0.9794], ["C", "2i", 0.3046, 0.8674, 0.5246], ["C", "2i", 0.3043, 0.7868, 0.7041], ["C", "2i", 0.3118, 0.6505, 0.2239], ["C", "2i", 0.3514, 0.3473, 0.8956], ["C", "2i", 0.372, 0.7822, 0.1884], ["C", "2i", 0.4101, 0.5231, 0.1983], ["C", "2i", 0.4207, 0.4739, 0.8601], ["C", "2i", 0.4463, 0.7771, 0.5504], ["C", "2i", 0.4498, 0.7374, 0.6398], ["C", "2i", 0.4562, 0.2221, 0.8721], ["H", "2i", 0.0183, 0.8679, 0.295], ["H", "2i", 0.0568, 0.4479, 0.6431], ["H", "2i", 0.0385, 0.4205, 0.2607], ["H", "2i", 0.0208, 0.5075, 0.897], ["H", "2i", 0.0508, 0.9884, 0.5718], ["H", "2i", 0.094, 0.7113, 0.9299], ["H", "2i", 0.0946, 0.1086, 0.9471], ["H", "2i", 0.2139, 0.5174, 0.3736], ["H", "2i", 0.1978, 0.6054, 1.0096], ["H", "2i", 0.222, 0.3469, 0.9415], ["H", "2i", 0.2527, -0.0038, 1.0002], ["H", "2i", 0.3044, 0.8965, 0.4543], ["H", "2i", 0.3045, 0.7566, 0.774], ["H", "2i", 0.3266, 0.9974, 0.167], ["H", "2i", 0.3162, 0.2001, 0.0447], ["H", "2i", 0.3586, 0.4202, 0.2213], ["H", "2i", 0.4341, 0.3302, 0.3416], ["O", "2i", 0.0588, 0.161, 0.1953], ["O", "2i", 0.1501, 0.6561, 0.2813], ["O", "2i", 0.3331, 0.6022, 0.879], ["O", "2i", 0.4056, 0.0984, 0.9071], ["Br", "2i", 0.3574, 0.2951, 0.5385]], "relaxed_in": "r²SCAN+rVV10", "starting_structure": "a measured one from the Crystallography Open Database"}, "values": {"band_gap_eV": 2.81, "gap_type": "indirect", "valence_top_at": "near k = (0.13, −0.17, 0.33)", "conduction_bottom_at": "zone-boundary point k = (0.5, 0, 0)", "least_direct_gap_eV": 2.89, "least_direct_gap_at": "zone-boundary point k = (0.5, 0, −0.5)", "band_gap_with_spin_orbit_eV": 2.81}, "ground_state": {"method": "r²SCAN+rVV10", "program": "dft", "energy_above_hull_meV_per_atom": 244, "band_gap_eV": 2.16, "magnetic_order": "none"}, "notes_on_the_results": {"notes": ["Spin–orbit coupling doesn't change the gap in r²SCAN on this structure, and so is taken not to change HSE06's."]}, "run_times": {"this_property": ["HSE06 single point with band energies (80 atoms, 12 k-points, bands at 5 k-points): 80 s on 32 vCPUs (Intel Xeon).", "r²SCAN single point, 2 runs (80 atoms): 22 s (18 k-points) and 62 s (72 k-points) on 16 vCPUs (Intel Xeon).", "r²SCAN single point with band energies, 3 runs (80 atoms, 18 k-points): from 23 s (bands at 59 k-points) to 28 s (bands at 62 k-points) on 16 vCPUs, summing to 77 s.", "r²SCAN+SOC single point with band energies (80 atoms, 18 k-points, with a search for the band edges over many further k-points): 77 s on 16 vCPUs (Intel Xeon).", "Together these used 1.8 vCPU-hours.", "Of these, the runs added for a study of the band edges with spin–orbit coupling (methods run: r²SCAN, r²SCAN+SOC) used 63 vCPU-minutes.", "A calculation may also rest on runs that weren't added for it."]}}